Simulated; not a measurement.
{"formula": "Ag2ZrS3", "space_group": "Cc", "property": "band gap under pressure", "method": {"name": "r²SCAN, from cells of slightly less and more volume with the shape and atoms relaxed, at 0 K", "program": "dft", "known_error": "In our tests of r²SCAN on nine mostly stiff crystals without moments, the gap's dE/d ln V was on average 1.0 eV from the measured one and its dE/dP 7 meV per GPa, though a soft crystal's error per GPa can be many times that."}, "notes": ["The remaining notes are on the crystal's structure and ground state.", "r²SCAN puts Cu's and Ag's filled d levels too high, so such a compound's gap is typically 0.6 to 1.1 eV too narrow, and can close."], "caution": "Some of these results are doubtful; see the notes after them.", "values": {"gap_slope_with_pressure_meV_per_GPa": null, "gap_slope_with_log_volume_eV": null, "least_direct_gap_slope_with_log_volume_eV": null, "hydrostatic_bulk_modulus_GPa": 64.6}, "structure": {"cell": {"a": 7.174, "b": 11.11, "c": 6.714, "beta": 115.51}, "sites": [["Ag", "4a", 0, 0.0895, 0], ["Ag", "4a", 0.0495, 0.2617, 0.5745], ["Zr", "4a", 0.0154, 0.4142, 0.1461], ["S", "4a", 0.225, 0.4239, 0.9044], ["S", "4a", 0.2346, 0.2329, 0.3243], ["S", "4a", 0.2817, 0.0726, 0.8404]], "relaxed_in": "r²SCAN", "starting_structure": "a calculated one from the Open Quantum Materials Database"}, "ground_state": {"method": "r²SCAN", "program": "dft", "energy_above_hull_meV_per_atom": 56, "band_gap_eV": 0.95, "magnetic_order": "none"}, "notes_on_the_results": {"notes": ["With 2% less and more volume (steps of 0.02 in ln V), and the shape and atoms relaxed, the pressure changes by +1.41 and −1.18 GPa, which is a bulk modulus of 64.6 GPa. Each 1% of volume changes a by 0.52%, b by 0.25% and c by 0.36%, and the angles too.", "The r²SCAN gap changes by −19 meV when squeezed and by +10 meV when stretched. Those make no single slope. The squeezed side alone gives a dE/d ln V of 0.93 eV and the stretched side 0.49, and neither counts as a result.", "The least direct gap changes by −35 meV when squeezed and by +17 meV when stretched. Those make no single slope. The squeezed side alone gives a dE/d ln V of 1.74 eV and the stretched side 0.84, and neither counts as a result.", "Its elastic constants didn't settle whether the structure is mechanically stable, and these results are for it with its symmetry kept."]}, "run_times": {"this_property": ["r²SCAN relaxation in a fixed cell, 9 runs (12 atoms, 160 k-points): from 17 s (7 steps) to 60 s (6 steps) on 16 vCPUs, summing to 6.1 min.", "r²SCAN single point with band energies, 3 runs (12 atoms, 96 k-points, bands at 56 k-points): 5 to 23 s each on 16 vCPUs, summing to 34 s.", "Together these used 1.8 vCPU-hours."]}}